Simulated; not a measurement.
{"series": "TaBr2* → TaBr* + Br*, on the clean faces of conductors", "what_changes": "the face", "about": "These values are gathered from the members' own records, and the series may have further members that aren't given here. A pair of members is compared in the methods that have both. The methods disagree on it if two put it in opposite orders, each by more than any stated margin, and it's otherwise too close to tell if one is within that margin. Signs are counted likewise. A percentage is null where the mean size is within the margin. Agreement between methods doesn't show that they're right.", "quantities": [{"quantity": "the reaction's energy, in eV", "methods_and_checks": ["Plane-wave PAW DFT. rev-vdW-DF2 made the structures and vibrations, from starts that learned potentials proposed, and r²SCAN+rVV10, optB88-vdW and RPBE are single points on those structures. optB88-vdW is close kin to rev-vdW-DF2, so their agreement shows little, and RPBE has no dispersion, so it binds large fragments too weakly. A star marks what is adsorbed. Each fragment is alone in its cell on a clean face, where a film that grows is crowded and rough. Energies are electronic, with no zero-point energy unless they say so. Against 9 binding energies of H, O and small molecules on Ru, Rh and Ir, derived from measurements, the mean absolute error was 0.33 eV (29% of the mean size) in rev-vdW-DF2, 0.49 (43%) in r²SCAN+rVV10, 0.33 (29%) in optB88-vdW and 0.29 (25%) in RPBE. In rev-vdW-DF2, all of them were too strong. RPBE's error is mostly that of NH₃ and two alkanes, which it binds too weakly or not at all. In rev-vdW-DF2, 7 differences between them of over 0.2 eV (0.61 on average) were 25% off, and 100% had the right sign. So rev-vdW-DF2 missed our pass mark (0.2 eV and 25%, with differences under 50% off and 85% right in sign). Trends between faces are barely tested. No measured case had a halogen, a precursor or a large ligand, or was on Mo or a compound. In all 26 whole reactions that were checked against tabulated enthalpies (of metal halides, carbonyls and RuO₄), all four methods put the way from the gaseous precursor to the film too far uphill, by a mean 1.6 to 1.9 eV a molecule (47% to 57% of the mean size). Their spread doesn't show this error, and how it's shared among the steps is unknown."], "members": [{"member": "Al₃Ta(110)", "rev-vdW-DF2": 0.44, "r²SCAN+rVV10": 0.39, "optB88-vdW": 0.41, "RPBE": 0.24}, {"member": "TaSi₂(10-12)", "rev-vdW-DF2": -0.1, "r²SCAN+rVV10": -0.19, "optB88-vdW": -0.07, "RPBE": -0.15}, {"member": "ε-TaN(10-11)", "rev-vdW-DF2": -0.38, "r²SCAN+rVV10": -0.39, "optB88-vdW": -0.4, "RPBE": -0.39}], "agreement": {"margin": 0.05, "all methods but RPBE": {"on_each_member's_sign": {"agree": 3, "disagree": 0}, "on_each_pair's_order": {"agree": 3, "disagree": 0}}, "all methods": {"on_each_member's_sign": {"agree": 3, "disagree": 0}, "on_each_pair's_order": {"agree": 3, "disagree": 0}}, "r²SCAN+rVV10 against rev-vdW-DF2": {"on_each_member's_sign": {"agree": 3, "disagree": 0}, "on_each_pair's_order": {"agree": 3, "disagree": 0}, "mean_difference": -0.05, "mean_absolute_difference_as_percent_of_the_mean_size": 16.3, "mean_absolute_difference_in_changes_between_members_as_percent_of_their_mean_size": 9.8}, "optB88-vdW against rev-vdW-DF2": {"on_each_member's_sign": {"agree": 3, "disagree": 0}, "on_each_pair's_order": {"agree": 3, "disagree": 0}, "mean_difference": -0.00667, "mean_absolute_difference_as_percent_of_the_mean_size": 8.7, "mean_absolute_difference_in_changes_between_members_as_percent_of_their_mean_size": 7.3}, "RPBE against rev-vdW-DF2": {"on_each_member's_sign": {"agree": 3, "disagree": 0}, "on_each_pair's_order": {"agree": 3, "disagree": 0}, "mean_difference": -0.0867, "mean_absolute_difference_as_percent_of_the_mean_size": 28.3, "mean_absolute_difference_in_changes_between_members_as_percent_of_their_mean_size": 23.2}}}, {"quantity": "the barrier, as the rise from the reactants to the highest of them, the top and the products, in eV", "methods_and_checks": ["Plane-wave PAW DFT. rev-vdW-DF2 made the structures and vibrations, from starts that learned potentials proposed, and r²SCAN+rVV10, optB88-vdW and RPBE are single points on those structures. optB88-vdW is close kin to rev-vdW-DF2, so their agreement shows little, and RPBE has no dispersion, so it binds large fragments too weakly. A star marks what is adsorbed. Each fragment is alone in its cell on a clean face, where a film that grows is crowded and rough. Energies are electronic, with no zero-point energy unless they say so. Against 15 barriers of small molecules on Ru, Rh, Ir and NiAl, derived from measurements (three are those of functionals that match molecular beams, one of them RPBE), the mean absolute error was 0.41 eV (46% of the mean size) in rev-vdW-DF2, 0.50 (55%) in r²SCAN+rVV10, 0.35 (39%) in optB88-vdW and 0.16 (18%) in RPBE. On average rev-vdW-DF2 put the 7 from the gas 0.56 eV (77%) too low, the 5 splittings on the surface 0.29 eV (31%) too low and the 3 recombinations 0.28 eV (22%) too high. In rev-vdW-DF2, 29 differences between them of over 0.2 eV (0.87 on average) were 58% off, and 86% had the right sign. So rev-vdW-DF2 missed our pass mark (0.2 eV and 25%, with differences under 50% off and 85% right in sign). RPBE met it. Trends between faces are barely tested. No measured case had a halogen, a precursor or a large ligand, or was on Mo or a silicide. In all 26 whole reactions that were checked against tabulated enthalpies (of metal halides, carbonyls and RuO₄), all four methods put the way from the gaseous precursor to the film too far uphill, by a mean 1.6 to 1.9 eV a molecule (47% to 57% of the mean size). Their spread doesn't show this error, and how it's shared among the steps is unknown."], "members": [{"member": "Al₃Ta(110)", "rev-vdW-DF2": 0.65, "r²SCAN+rVV10": 0.72, "optB88-vdW": 0.62, "RPBE": 0.6}, {"member": "TaSi₂(10-12)", "rev-vdW-DF2": 0.25, "r²SCAN+rVV10": 0.3, "optB88-vdW": 0.23, "RPBE": 0.2}, {"member": "ε-TaN(10-11)", "rev-vdW-DF2": 0.02, "r²SCAN+rVV10": 0.0, "optB88-vdW": 0.01, "RPBE": 0.1}], "agreement": {"margin": 0.05, "all methods but RPBE": {"on_each_member's_sign": {"agree": 2, "disagree": 0, "too_close_to_tell": 1}, "on_each_pair's_order": {"agree": 3, "disagree": 0}}, "all methods": {"on_each_member's_sign": {"agree": 2, "disagree": 0, "too_close_to_tell": 1}, "on_each_pair's_order": {"agree": 3, "disagree": 0}}, "r²SCAN+rVV10 against rev-vdW-DF2": {"on_each_member's_sign": {"agree": 2, "disagree": 0, "too_close_to_tell": 1}, "on_each_pair's_order": {"agree": 3, "disagree": 0}, "mean_difference": 0.0333, "mean_absolute_difference_as_percent_of_the_mean_size": 15.2, "mean_absolute_difference_in_changes_between_members_as_percent_of_their_mean_size": 14.3}, "optB88-vdW against rev-vdW-DF2": {"on_each_member's_sign": {"agree": 2, "disagree": 0, "too_close_to_tell": 1}, "on_each_pair's_order": {"agree": 3, "disagree": 0}, "mean_difference": -0.02, "mean_absolute_difference_as_percent_of_the_mean_size": 6.5, "mean_absolute_difference_in_changes_between_members_as_percent_of_their_mean_size": 3.2}, "RPBE against rev-vdW-DF2": {"on_each_member's_sign": {"agree": 2, "disagree": 0, "too_close_to_tell": 1}, "on_each_pair's_order": {"agree": 3, "disagree": 0}, "mean_difference": -0.00667, "mean_absolute_difference_as_percent_of_the_mean_size": 19.6, "mean_absolute_difference_in_changes_between_members_as_percent_of_their_mean_size": 20.6}}}]}